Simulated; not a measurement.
{"formula": "MgZnTe2", "space_group": "Pmn2_1", "property": "band gap under pressure", "method": {"name": "r²SCAN+rVV10, from cells of slightly less and more volume with the shape and atoms relaxed, at 0 K", "program": "dft", "known_error": "In our tests of r²SCAN on nine mostly stiff crystals without moments, the gap's dE/d ln V was on average 1.0 eV from the measured one and its dE/dP 7 meV per GPa, though a soft crystal's error per GPa can be many times that."}, "notes": ["The slopes leave out spin–orbit coupling, which can change them.", "The remaining notes are on the crystal's structure and ground state.", "The gap in r²SCAN+rVV10 is typically 20 to 30% too narrow, by our tests.", "With spin–orbit coupling a gap in r²SCAN+rVV10 is usually too narrow, so it needn't be nearer the real one than the gap without."], "caution": "Some of these results are doubtful; see the notes after them.", "values": {"gap_slope_with_pressure_meV_per_GPa": null, "gap_slope_with_log_volume_eV": null, "least_direct_gap_slope_with_log_volume_eV": null, "hydrostatic_bulk_modulus_GPa": 44.4}, "structure": {"cell": {"a": 4.396, "b": 7.728, "c": 7.226}, "sites": [["Mg", "2a", 0, 0.086, 0], ["Zn", "2a", 0, 0.4233, 0.4981], ["Te", "2a", 0, 0.0997, 0.617], ["Te", "2a", 0, 0.4262, 0.1305]], "relaxed_in": "r²SCAN+rVV10", "starting_structure": "a calculated one from the Alexandria database"}, "ground_state": {"method": "r²SCAN+rVV10", "program": "dft", "energy_above_hull_meV_per_atom": 21, "band_gap_eV": 2.29, "band_gap_with_spin_orbit_eV": 2.04, "magnetic_order": "none"}, "notes_on_the_results": {"notes": ["With 2% less and more volume (steps of 0.02 in ln V), and the shape and atoms relaxed, the pressure changes by +0.93 and −0.85 GPa, which is a bulk modulus of 44.4 GPa. Each 1% of volume changes a by 0.37%, b by 0.30% and c by 0.32%.", "The r²SCAN+rVV10 gap changes by +41 meV when squeezed and by −92 meV when stretched. Those make no single slope. The squeezed side alone gives a dE/d ln V of −2.04 eV and the stretched side −4.59, and neither counts as a result.", "The least direct gap changes by +41 meV when squeezed and by −92 meV when stretched. Those make no single slope. The squeezed side alone gives a dE/d ln V of −2.04 eV and the stretched side −4.59, and neither counts as a result.", "The remaining notes are on the crystal's structure and ground state.", "Another structure of this formula, one from Alexandria in space group I-42d, lies 5 meV per atom below the crystal."]}, "run_times": {"this_property": ["r²SCAN+rVV10 relaxation in a fixed cell, 6 runs (8 atoms, 160 k-points): from 10 s (1 step) to 22 s (4 steps) on 16 vCPUs (AMD EPYC), summing to 95 s.", "r²SCAN+rVV10 single point with band energies, 3 runs (8 atoms, 54 k-points): from 17 s (bands at 54 k-points) to 20 s (bands at 47 k-points) on 4 vCPUs (AMD EPYC), summing to 55 s.", "Together these used 29 vCPU-minutes."]}}